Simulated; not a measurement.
{"formula": "NaMgNpBr6", "space_group": "P-31c", "property": "relaxed structure and formation energy", "method": {"name": "r²SCAN+U (U = 1 eV on Np)", "program": "dft", "known_error": "On 18 oxides and halides of Np and Pu in our tests, each left out of the fit of its elements' energies, it missed measured formation enthalpies by 0.04 eV per atom on average, but, partly against estimated enthalpies, it put some halides 0.05 to 0.27 too low."}, "notes": ["A learned potential took the relaxation's first steps, and DFT finished it. No distortion of lower symmetry was looked for, except any that an order of spins or orbitals brings, so the crystal may be unstable against one.", "The values with spin–orbit coupling rest on a further run, with no atom moved and the spins started along c. All the others leave it out.", "The hull is built from a list of measured and predicted phases of these elements, in the same method. Most of those were relaxed by a learned potential and then loosely by DFT, which in a few left the potential's cell as it was.", "The energies of the metals with a U, and of O₂, F₂ and Cl₂, each have a shift that is fitted to measured formation enthalpies.", "In our tests on halides, partly against estimated enthalpies, the method favoured trivalent Np too much, by up to 0.25 eV per atom, which bears on the energy above the hull.", "The formation energy is relative to bcc Na, hcp Mg, Np's fitted energy and solid Br₂.", "Our list of phases has no other structure of this formula, so none was compared.", "The moments on neptunium are the spins alone, without the orbital moment, which opposes the spin and is usually as large or larger. The real moments on neptunium, and their order, may be quite different, or they may vanish.", "Neptunium has no stable isotope, so this crystal is radioactive.", "The formation energy isn't corrected for spin–orbit coupling.", "In our tests on NpO₂ and PuO₂, the gap in r²SCAN+U was 0.9 to 1.4 eV too narrow (against the measured gaps in McCleskey et al., J. Appl. Phys. 113, 013515, 2013).", "With spin–orbit coupling a gap in r²SCAN+U is usually too narrow, so it needn't be nearer the real one than the gap without.", "r²SCAN+U can choose the wrong magnetic order, or give one to a crystal that really has none."], "caution": "Some of these results are doubtful; see the notes after them.", "structure": {"cell": {"a": 7.167, "c": 12.941}, "sites": [["Na", "2b", 0, 0, 0], ["Mg", "2c", "1/3", "2/3", 0.25], ["Np", "2d", "2/3", "1/3", 0.25], ["Br", "12i", 0.0243, 0.3623, 0.1302]], "relaxed_in": "r²SCAN+U (U = 1 eV on Np)", "before_relaxation": {"source": "a calculated one from the Alexandria database", "space_group": "P-31c", "cell": {"a": 7.183, "c": 13.297}, "sites": [["Na", "2b", 0, 0, 0], ["Mg", "2c", "1/3", "2/3", 0.25], ["Np", "2d", "2/3", "1/3", 0.25], ["Br", "12i", 0.0204, 0.3645, 0.132]]}}, "values": {"formation_energy_eV_per_atom": -1.814, "energy_above_hull_meV_per_atom": 37, "band_gap_eV": 2.82, "gap_is_direct": false, "least_direct_gap_eV": 2.86, "density_g_per_cm3": 4.41, "volume_Å3_per_atom": 31.98, "magnetic_order": "ferromagnetic", "kind_of_order_is_decided_in_this_method": false, "net_moment_μB_per_formula_unit": 4.0, "band_gap_with_spin_orbit_eV": 2.7, "dimensions_of_bonding": 3, "is_polar": false, "nearest_neighbours_Å": {"Mg–Br": 2.69, "Np–Br": 2.91, "Na–Br": 3.03}, "neighbours": {"Na": "6 Br at 3.03 Å [NaBr₆ octahedron]", "Mg": "6 Br at 2.69 Å [MgBr₆ octahedron]", "Np": "6 Br at 2.91 Å [NpBr₆ octahedron, angles 81 to 94°]", "Br": "1 Mg at 2.69 Å, 1 Np at 2.91 Å and 1 Na at 3.03 Å"}, "lowest_mixture_of_other_formulas": [{"formula": "NpBr3", "space_group": "P6_3/m", "share_of_atoms": 0.444, "formation_energy_eV_per_atom": -1.975, "structure_is_from": "the Materials Project"}, {"formula": "MgBr2", "space_group": "P-3m1", "share_of_atoms": 0.333, "formation_energy_eV_per_atom": -1.716, "structure_is_from": "the Materials Project"}, {"formula": "NaBr", "space_group": "Fm-3m", "share_of_atoms": 0.222, "formation_energy_eV_per_atom": -1.807, "structure_is_from": "the Materials Project"}], "energy_above_that_mixture_meV_per_atom": 37}, "notes_on_the_results": {"notes": ["Through its 6 Br, Na shares corners with 6 Mg and 6 Np. Through its 6 Br, Mg shares edges with 3 Np, and corners with 6 Na. Through its 6 Br, Np shares edges with 3 Mg, and corners with 6 Na.", "The magnetic order is undecided, since the lowest states are too close to rank with confidence. The spins lie 7.2 Å or more apart and hardly couple, so they would be paramagnetic at all but the lowest temperatures.", "Occupations of the f shells' natural orbitals, out of 1 for each spin, with U = 1 eV on Np: Np, majority 1.00 × 4, 0.05, 0.02 × 2 and minority 0.04, 0.03 × 2, 0.01 × 3, 0.00. These 5f orbitals are found without spin–orbit coupling, which would mix them, so the real states are combinations of them.", "The electrons with a U may settle in several states, and this is the lowest that a search found in this cell.", "The band gap is indirect, from Γ to a point near k = (0.67, −0.33, 0.44). Both edges of the gap belong to the majority spin. The least direct gap within one spin lies at Γ. Here k is in the reciprocal axes of the conventional cell."]}, "run_times": {"relaxation_and_ground_state": ["The learned potential PET-OMat, first guess at the structure, which DFT may not use (18 atoms): 13 s on 4 vCPUs (Intel Xeon).", "r²SCAN+U single point, 7 runs (18 atoms, spin-polarised): from 31 s (12 k-points, light settings) to 1.8 min (32 k-points) on 4 vCPUs (Intel Xeon), summing to 7.0 min.", "r²SCAN+U single point, 6 runs (spin-polarised): from 23 s (36 atoms, 9 k-points, light settings) to 77 s (36 atoms, 16 k-points, light settings) on 16 vCPUs (Intel Xeon), summing to 4.2 min.", "r²SCAN+U search for the lowest filling of the orbitals, 2 runs (18 atoms, 2×2×2 k-mesh, spin-polarised, light settings): 32 to 40 s each on 4 vCPUs (Intel Xeon).", "r²SCAN+U relaxation (18 atoms, 32 k-points, spin-polarised, 6 steps): 2.0 min on 16 vCPUs (Intel Xeon).", "r²SCAN+U single point with band energies, 3 runs (18 atoms, spin-polarised): from 24 s (12 k-points, bands at 12 k-points) to 52 s (75 k-points, bands at 25 k-points) on 16 vCPUs (Intel Xeon), summing to 2.0 min.", "r²SCAN+U+SOC single point with band energies, 2 runs (18 atoms, 12 k-points): 2.6 min (bands at 12 k-points) and 9.1 min (with a search for the band edges over many further k-points) on 16 vCPUs (Intel Xeon).", "Together these used 5.9 vCPU-hours."]}}